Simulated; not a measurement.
{"material": "amorphous La₀.₉Sc₀.₁O₁.₀₉N₀.₂₇ on 4H-SiC", "family": "amorphous insulators on GaN and silicon carbide", "design": {"channel": "4H-SiC", "host": "La", "guest": "Sc", "share": 0.1, "nitrogen": 0.2}, "what": "one periodic stack of amorphous La₀.₉Sc₀.₁O₁.₀₉N₀.₂₇ and 4H-SiC(0001), with two interfaces", "formula": "La35Sc4C120H24N13O51Si120", "method": "Quenched from the melt with the learned potential PET-MAD, and partly relaxed in r²SCAN with the channel's inner planes held. The barriers use this stack's line-up, HSE06 edges for the channel, and dielectric-dependent PBE0 edges for the vibrating glass. The channel is two mirrored halves, whose backs are capped with hydrogen and face each other across a gap.", "check_against_measurements": {"summary": "Barriers for holes were compared with 18 photoemission values from three groups, mostly of simple oxides on GaN. A change of insulator within one group's values was 0.63 eV off, against 1.03 eV for predicting no change, but among the metal oxides alone it was hardly better than predicting no change. Barriers for electrons failed the same check (1.6 eV off, no better than no change), and oxynitrides, the interface's own dipole and the other properties are unchecked.", "properties": {"barrier for holes": {"bar": "missed, with an error in a change of 0.63 eV, where 0.5 was allowed and predicting no change gives 1.03", "least_change_taken_as_resolved": "0.65 eV"}}, "failed": {"barrier for electrons": "an error in a change of 1.63 eV, against a bar of 0.50 and 1.60 for predicting no change"}}, "known_limit": "Against 12 measured cases on GaN and SiC, ten of this method's conduction edges were within about 0.8 eV, as often high as low. MgO's was about 3 eV too low, and that of an oxide of Al and Ti 1.5 eV too high. So a change in the barrier for electrons between insulators was no better than predicting none.", "caveats": ["By our own rule, a cell is partly crystallised if its cations' strongest Bragg peak is over half a perfect crystal's. Glassy ones have 0.15 to 0.4 of it, and some lie between.", "The hybrid's gaps of these glasses can miss those of real films by about 2 eV either way. Silica's is 9.9 eV against a measured 8.9 (Afanas'ev and Stesmans, 2000), and MgO's barriers on GaN are 2.3 eV for holes and 0.1 for electrons, against a measured 1.2 and 2.8 (Supardan and colleagues, 2019)."], "quench_ps": 13.8, "partly_crystallised": false, "strongest_bragg_peak_of_the_cations": 0.339, "barriers_ev": {"electrons": -0.047, "holes": 0.39}, "r2scan_gap_at_one_k_point_ev": 0.667, "largest_force_left_ev_angstrom": 0.519, "structure_from_learned_potential": {"lattice_angstrom": [[9.228, 5.328, 0.0], [-9.228, 5.328, 0.0], [0.0, 0.0, 48.711]], "sites_fractional": [["Si", 0.0016, 0.5062, 0.5633], ["Si", 0.1751, 0.8446, 0.5648], ["Si", 0.0005, 0.0037, 0.5511], ["Si", 0.1581, 0.3339, 0.5642], ["Si", 0.3362, 0.6669, 0.5646], ["Si", 0.3314, 0.1736, 0.5653], ["Si", 0.5069, 0.505, 0.5653], ["Si", 0.6765, 0.8339, 0.5623], ["Si", 0.5033, 0.0001, 0.5635], ["Si", 0.6699, 0.3332, 0.5663], ["Si", 0.8384, 0.6733, 0.5626], ["Si", 0.832, 0.1641, 0.5622], ["C", 0.1707, 0.6725, 0.5511], ["C", 0.3385, 0.0074, 0.5507], ["C", 0.1669, 0.1726, 0.5494], ["C", 0.3324, 0.4982, 0.5516], ["C", 0.5044, 0.8327, 0.5508], ["C", 0.5029, 0.3357, 0.5517], ["C", 0.6705, 0.6679, 0.5493], ["C", 0.8328, 0.0017, 0.5474], ["C", 0.6676, 0.1675, 0.5504], ["C", 0.8341, 0.5028, 0.5508], ["C", 0.0051, 0.8377, 0.5489], ["C", 0.9968, 0.336, 0.5499], ["Si", 0.1679, 0.6679, 0.5118], ["Si", 0.3349, 0.0017, 0.5118], ["Si", 0.1685, 0.1693, 0.5101], ["Si", 0.3331, 0.4997, 0.5121], ["Si", 0.5001, 0.8326, 0.5116], ["Si", 0.5011, 0.3336, 0.5124], ["Si", 0.6664, 0.6657, 0.511], ["Si", 0.8318, 0.0001, 0.5092], ["Si", 0.6663, 0.1675, 0.5115], ["Si", 0.8324, 0.4996, 0.5117], ["Si", 0.001, 0.8326, 0.5099], ["Si", 0.9995, 0.3346, 0.5112], ["C", 0.1667, 0.5, 0.4981], ["C", 0.3333, 0.8333, 0.4981], ["C", 0.1667, 1.0, 0.4981], ["C", 0.3333, 0.3333, 0.4981], ["C", 0.5, 0.6667, 0.4981], ["C", 0.5, 0.1667, 0.4981], ["C", 0.6667, 0.5, 0.4981], ["C", 0.8333, 0.8333, 0.4981], ["C", 0.6667, 1.0, 0.4981], ["C", 0.8333, 0.3333, 0.4981], ["C", 0.0, 0.6667, 0.4981], ["C", 0.0, 0.1667, 0.4981], ["Si", 0.1667, 0.5, 0.4592], ["Si", 0.3333, 0.8333, 0.4592], ["Si", 0.1667, 1.0, 0.4592], ["Si", 0.3333, 0.3333, 0.4592], ["Si", 0.5, 0.6667, 0.4592], ["Si", 0.5, 0.1667, 0.4592], ["Si", 0.6667, 0.5, 0.4592], ["Si", 0.8333, 0.8333, 0.4592], ["Si", 0.6667, 1.0, 0.4592], ["Si", 0.8333, 0.3333, 0.4592], ["Si", 0.0, 0.6667, 0.4592], ["Si", 0.0, 0.1667, 0.4592], ["C", 0.1667, 0.6667, 0.4463], ["C", 0.3333, 0.0, 0.4463], ["C", 0.1667, 0.1667, 0.4463], ["C", 0.3333, 0.5, 0.4463], ["C", 0.5, 0.8333, 0.4463], ["C", 0.5, 0.3333, 0.4463], ["C", 0.6667, 0.6667, 0.4463], ["C", 0.8333, 0.0, 0.4463], ["C", 0.6667, 0.1667, 0.4463], ["C", 0.8333, 0.5, 0.4463], ["C", 0.0, 0.8333, 0.4463], ["C", 0.0, 0.3333, 0.4463], ["Si", 0.1667, 0.6667, 0.4075], ["Si", 0.3333, 0.0, 0.4075], ["Si", 0.1667, 0.1667, 0.4075], ["Si", 0.3333, 0.5, 0.4075], ["Si", 0.5, 0.8333, 0.4075], ["Si", 0.5, 0.3333, 0.4075], ["Si", 0.6667, 0.6667, 0.4075], ["Si", 0.8333, 0.0, 0.4075], ["Si", 0.6667, 0.1667, 0.4075], ["Si", 0.8333, 0.5, 0.4075], ["Si", 0.0, 0.8333, 0.4075], ["Si", 0.0, 0.3333, 0.4075], ["C", 1.0, 0.5, 0.3947], ["C", 0.1667, 0.8333, 0.3947], ["C", 0.0, 0.0, 0.3947], ["C", 0.1667, 0.3333, 0.3947], ["C", 0.3333, 0.6667, 0.3947], ["C", 0.3333, 0.1667, 0.3947], ["C", 0.5, 0.5, 0.3947], ["C", 0.6667, 0.8333, 0.3947], ["C", 0.5, 1.0, 0.3947], ["C", 0.6667, 0.3333, 0.3947], ["C", 0.8333, 0.6667, 0.3947], ["C", 0.8333, 0.1667, 0.3947], ["Si", 1.0, 0.5, 0.3558], ["Si", 0.1667, 0.8333, 0.3558], ["Si", 0.0, 0.0, 0.3558], ["Si", 0.1667, 0.3333, 0.3558], ["Si", 0.3333, 0.6667, 0.3558], ["Si", 0.3333, 0.1667, 0.3558], ["Si", 0.5, 0.5, 0.3558], ["Si", 0.6667, 0.8333, 0.3558], ["Si", 0.5, 1.0, 0.3558], ["Si", 0.6667, 0.3333, 0.3558], ["Si", 0.8333, 0.6667, 0.3558], ["Si", 0.8333, 0.1667, 0.3558], ["C", 0.1667, 0.6667, 0.3429], ["C", 0.3333, 0.0, 0.3429], ["C", 0.1667, 0.1667, 0.3429], ["C", 0.3333, 0.5, 0.3429], ["C", 0.5, 0.8333, 0.3429], ["C", 0.5, 0.3333, 0.3429], ["C", 0.6667, 0.6667, 0.3429], ["C", 0.8333, 0.0, 0.3429], ["C", 0.6667, 0.1667, 0.3429], ["C", 0.8333, 0.5, 0.3429], ["C", 0.0, 0.8333, 0.3429], ["C", 0.0, 0.3333, 0.3429], ["H", 0.1667, 0.6667, 0.3209], ["H", 0.3333, 0.0, 0.3209], ["H", 0.1667, 0.1667, 0.3209], ["H", 0.3333, 0.5, 0.3209], ["H", 0.5, 0.8333, 0.3209], ["H", 0.5, 0.3333, 0.3209], ["H", 0.6667, 0.6667, 0.3209], ["H", 0.8333, 0.0, 0.3209], ["H", 0.6667, 0.1667, 0.3209], ["H", 0.8333, 0.5, 0.3209], ["H", 0.0, 0.8333, 0.3209], ["H", 0.0, 0.3333, 0.3209], ["Si", 0.9977, 0.4985, 0.0038], ["Si", 0.1636, 0.8326, 0.0009], ["Si", 0.0003, 0.0026, 0.9986], ["Si", 0.1675, 0.3373, 0.9997], ["Si", 0.3281, 0.6657, 0.0003], ["Si", 0.3316, 0.1682, 0.9998], ["Si", 0.4979, 0.5, 0.9983], ["Si", 0.6673, 0.834, 0.9983], ["Si", 0.4951, 0.9984, 0.9999], ["Si", 0.6645, 0.3314, 0.9992], ["Si", 0.8305, 0.6633, 0.998], ["Si", 0.8341, 0.1653, 0.0003], ["C", 0.1644, 0.6673, 0.0143], ["C", 0.3305, 0.0, 0.0133], ["C", 0.1652, 0.1684, 0.0127], ["C", 0.3339, 0.5017, 0.0128], ["C", 0.4989, 0.8328, 0.0122], ["C", 0.4996, 0.3343, 0.0124], ["C", 0.6661, 0.6662, 0.0117], ["C", 0.833, 0.9988, 0.0127], ["C", 0.6654, 0.1654, 0.0125], ["C", 0.8294, 0.4988, 0.013], ["C", 0.9957, 0.8323, 0.012], ["C", 0.9992, 0.3322, 0.0137], ["Si", 0.1663, 0.6666, 0.0524], ["Si", 0.3329, 0.0002, 0.0517], ["Si", 0.1663, 0.1668, 0.0513], ["Si", 0.334, 0.5002, 0.0514], ["Si", 0.5002, 0.8333, 0.0512], ["Si", 0.5, 0.3338, 0.0512], ["Si", 0.6667, 0.6667, 0.0509], ["Si", 0.8332, 0.9994, 0.0514], ["Si", 0.6662, 0.1663, 0.0514], ["Si", 0.8326, 0.5, 0.0518], ["Si", 0.9986, 0.8332, 0.0511], ["Si", 1.0, 0.3331, 0.0521], ["C", 0.1667, 0.5, 0.0645], ["C", 0.3333, 0.8333, 0.0645], ["C", 0.1667, 1.0, 0.0645], ["C", 0.3333, 0.3333, 0.0645], ["C", 0.5, 0.6667, 0.0645], ["C", 0.5, 0.1667, 0.0645], ["C", 0.6667, 0.5, 0.0645], ["C", 0.8333, 0.8333, 0.0645], ["C", 0.6667, 1.0, 0.0645], ["C", 0.8333, 0.3333, 0.0645], ["C", 0.0, 0.6667, 0.0645], ["C", 0.0, 0.1667, 0.0645], ["Si", 0.1667, 0.5, 0.1034], ["Si", 0.3333, 0.8333, 0.1034], ["Si", 0.1667, 1.0, 0.1034], ["Si", 0.3333, 0.3333, 0.1034], ["Si", 0.5, 0.6667, 0.1034], ["Si", 0.5, 0.1667, 0.1034], ["Si", 0.6667, 0.5, 0.1034], ["Si", 0.8333, 0.8333, 0.1034], ["Si", 0.6667, 1.0, 0.1034], ["Si", 0.8333, 0.3333, 0.1034], ["Si", 0.0, 0.6667, 0.1034], ["Si", 0.0, 0.1667, 0.1034], ["C", 0.1667, 0.6667, 0.1163], ["C", 0.3333, 0.0, 0.1163], ["C", 0.1667, 0.1667, 0.1163], ["C", 0.3333, 0.5, 0.1163], ["C", 0.5, 0.8333, 0.1163], ["C", 0.5, 0.3333, 0.1163], ["C", 0.6667, 0.6667, 0.1163], ["C", 0.8333, 0.0, 0.1163], ["C", 0.6667, 0.1667, 0.1163], ["C", 0.8333, 0.5, 0.1163], ["C", 0.0, 0.8333, 0.1163], ["C", 0.0, 0.3333, 0.1163], ["Si", 0.1667, 0.6667, 0.1551], ["Si", 0.3333, 0.0, 0.1551], ["Si", 0.1667, 0.1667, 0.1551], ["Si", 0.3333, 0.5, 0.1551], ["Si", 0.5, 0.8333, 0.1551], ["Si", 0.5, 0.3333, 0.1551], ["Si", 0.6667, 0.6667, 0.1551], ["Si", 0.8333, 0.0, 0.1551], ["Si", 0.6667, 0.1667, 0.1551], ["Si", 0.8333, 0.5, 0.1551], ["Si", 0.0, 0.8333, 0.1551], ["Si", 0.0, 0.3333, 0.1551], ["C", 1.0, 0.5, 0.1679], ["C", 0.1667, 0.8333, 0.1679], ["C", 0.0, 0.0, 0.1679], ["C", 0.1667, 0.3333, 0.1679], ["C", 0.3333, 0.6667, 0.1679], ["C", 0.3333, 0.1667, 0.1679], ["C", 0.5, 0.5, 0.1679], ["C", 0.6667, 0.8333, 0.1679], ["C", 0.5, 1.0, 0.1679], ["C", 0.6667, 0.3333, 0.1679], ["C", 0.8333, 0.6667, 0.1679], ["C", 0.8333, 0.1667, 0.1679], ["Si", 1.0, 0.5, 0.2068], ["Si", 0.1667, 0.8333, 0.2068], ["Si", 0.0, 0.0, 0.2068], ["Si", 0.1667, 0.3333, 0.2068], ["Si", 0.3333, 0.6667, 0.2068], ["Si", 0.3333, 0.1667, 0.2068], ["Si", 0.5, 0.5, 0.2068], ["Si", 0.6667, 0.8333, 0.2068], ["Si", 0.5, 1.0, 0.2068], ["Si", 0.6667, 0.3333, 0.2068], ["Si", 0.8333, 0.6667, 0.2068], ["Si", 0.8333, 0.1667, 0.2068], ["C", 0.1667, 0.6667, 0.2197], ["C", 0.3333, 0.0, 0.2197], ["C", 0.1667, 0.1667, 0.2197], ["C", 0.3333, 0.5, 0.2197], ["C", 0.5, 0.8333, 0.2197], ["C", 0.5, 0.3333, 0.2197], ["C", 0.6667, 0.6667, 0.2197], ["C", 0.8333, 0.0, 0.2197], ["C", 0.6667, 0.1667, 0.2197], ["C", 0.8333, 0.5, 0.2197], ["C", 0.0, 0.8333, 0.2197], ["C", 0.0, 0.3333, 0.2197], ["H", 0.1667, 0.6667, 0.2417], ["H", 0.3333, 0.0, 0.2417], ["H", 0.1667, 0.1667, 0.2417], ["H", 0.3333, 0.5, 0.2417], ["H", 0.5, 0.8333, 0.2417], ["H", 0.5, 0.3333, 0.2417], ["H", 0.6667, 0.6667, 0.2417], ["H", 0.8333, 0.0, 0.2417], ["H", 0.6667, 0.1667, 0.2417], ["H", 0.8333, 0.5, 0.2417], ["H", 0.0, 0.8333, 0.2417], ["H", 0.0, 0.3333, 0.2417], ["O", 0.7338, 0.3303, 0.6786], ["La", 0.9601, 0.5462, 0.6907], ["La", 0.2893, 0.0005, 0.9363], ["O", 0.9948, 0.2677, 0.7572], ["La", 0.172, 0.6998, 0.6278], ["La", 0.794, 0.3236, 0.8794], ["N", 0.0084, 0.7442, 0.6625], ["La", 0.1516, 0.244, 0.732], ["O", 0.1584, 0.8232, 0.9677], ["O", 0.994, 0.0991, 0.8146], ["O", 0.0073, 0.9752, 0.7184], ["La", 0.5611, 0.8369, 0.6257], ["O", 0.0638, 0.7913, 0.9132], ["O", 0.4863, 0.0002, 0.9665], ["O", 0.3052, 0.3316, 0.7726], ["O", 0.8296, 0.1376, 0.595], ["O", 0.1607, 0.9532, 0.7745], ["O", 0.0973, 0.4488, 0.8054], ["O", 0.8636, 0.7018, 0.5955], ["N", 0.3004, 0.1782, 0.5998], ["La", 0.4803, 0.9061, 0.8213], ["O", 0.4986, 0.5017, 0.9647], ["O", 0.1853, 0.1107, 0.906], ["La", 0.3394, 0.5191, 0.8182], ["O", 0.5221, 0.9255, 0.9091], ["N", 0.6457, 0.1059, 0.8508], ["O", 0.1626, 0.4584, 0.7164], ["La", 0.4721, 0.7015, 0.9333], ["O", 0.799, 0.6296, 0.7102], ["La", 0.8628, 0.8326, 0.9304], ["O", 0.7274, 0.6933, 0.7772], ["O", 0.3398, 0.6662, 0.5985], ["La", 0.2297, 0.1388, 0.8048], ["N", 0.5797, 0.3206, 0.9049], ["O", 0.8266, 0.6464, 0.9641], ["O", 0.0042, 0.5105, 0.5973], ["O", 0.4836, 0.5799, 0.7214], ["N", 0.5264, 0.5237, 0.6], ["La", 0.1423, 0.8916, 0.8695], ["La", 0.8079, 0.8586, 0.8152], ["La", 0.7113, 0.5308, 0.6253], ["O", 0.1275, 0.3189, 0.5974], ["N", 0.653, 0.6369, 0.9113], ["La", 0.0462, 0.974, 0.6126], ["O", 0.4897, 0.359, 0.6531], ["O", 0.716, 0.849, 0.5949], ["O", 0.8443, 0.1657, 0.9671], ["O", 0.3053, 0.6613, 0.9675], ["O", 0.6711, 0.8343, 0.9648], ["O", 0.5079, 0.9006, 0.7245], ["La", 0.1409, 0.5472, 0.7596], ["O", 0.3298, 0.1185, 0.849], ["O", 0.5066, 0.9909, 0.5972], ["La", 0.0351, 0.2101, 0.932], ["O", 0.9175, 0.762, 0.847], ["Sc", 0.5502, 0.2386, 0.8329], ["La", 0.3547, 0.6585, 0.6956], ["N", 0.1733, 0.8675, 0.5992], ["La", 0.3658, 0.2947, 0.8827], ["La", 0.3279, 0.4159, 0.6268], ["O", 0.7504, 0.432, 0.8413], ["La", 0.9942, 0.5921, 0.8243], ["La", 0.064, 0.5938, 0.9412], ["La", 0.2077, 0.9564, 0.6856], ["La", 0.8629, 0.8584, 0.6815], ["O", 0.1568, 0.7585, 0.724], ["La", 0.381, 0.0016, 0.7517], ["O", 0.3975, 0.9381, 0.6618], ["N", 0.2404, 0.7622, 0.8465], ["La", 0.6718, 0.1433, 0.9364], ["O", 0.3179, 0.4803, 0.8657], ["O", 0.0176, 0.4776, 0.8633], ["O", 0.0794, 0.0423, 0.6585], ["O", 0.715, 0.9598, 0.6669], ["O", 0.6922, 0.9629, 0.7896], ["N", 0.419, 0.1579, 0.7154], ["O", 0.3277, 0.1661, 0.9667], ["La", 0.9576, 0.7668, 0.7491], ["O", 0.824, 0.033, 0.906], ["La", 0.6642, 0.5977, 0.8635], ["La", 0.8808, 0.2137, 0.7973], ["Sc", 0.6558, 0.9529, 0.8779], ["La", 0.9016, 0.3117, 0.6252], ["La", 0.5603, 0.4057, 0.6973], ["O", 0.9191, 0.3548, 0.9224], ["La", 0.6074, 0.0761, 0.6893], ["O", 0.6696, 0.3348, 0.9657], ["O", 0.1621, 0.3475, 0.9668], ["O", 0.0025, 0.0076, 0.965], ["Sc", 0.6284, 0.4673, 0.9382], ["O", 0.4366, 0.6356, 0.6556], ["O", 0.383, 0.7055, 0.7823], ["La", 0.5605, 0.4164, 0.779], ["O", 0.2423, 0.6261, 0.913], ["N", 0.6807, 0.3274, 0.6019], ["N", 0.4861, 0.4105, 0.8241], ["N", 0.6089, 0.7888, 0.8467], ["La", 0.457, 0.1432, 0.6242], ["O", 0.9526, 0.5744, 0.7746], ["La", 0.584, 0.7772, 0.7542], ["N", 0.5, 0.1688, 0.7931], ["O", 0.0729, 0.4867, 0.6558], ["Sc", 0.221, 0.5986, 0.8734]]}, "structure_after_r2scan": {"lattice_angstrom": [[9.228, 5.328, 0.0], [-9.228, 5.328, 0.0], [0.0, 0.0, 48.711]], "sites_fractional": [["Si", 0.9987, 0.5022, 0.5629], ["Si", 0.1739, 0.8399, 0.565], ["Si", 0.9996, 0.002, 0.5519], ["Si", 0.1579, 0.3327, 0.5633], ["Si", 0.3329, 0.6648, 0.5633], ["Si", 0.3295, 0.1695, 0.5645], ["Si", 0.5022, 0.5023, 0.5654], ["Si", 0.675, 0.8317, 0.562], ["Si", 0.503, 0.9982, 0.5636], ["Si", 0.6657, 0.3295, 0.5659], ["Si", 0.8348, 0.6692, 0.5624], ["Si", 0.8326, 0.1625, 0.5614], ["C", 0.1672, 0.6692, 0.5506], ["C", 0.3372, 0.0037, 0.5508], ["C", 0.166, 0.1702, 0.549], ["C", 0.3311, 0.4972, 0.5509], ["C", 0.5033, 0.8316, 0.5506], ["C", 0.5003, 0.3337, 0.5515], ["C", 0.6677, 0.6648, 0.5493], ["C", 0.8323, 0.9993, 0.5472], ["C", 0.6669, 0.1654, 0.5502], ["C", 0.8314, 0.4998, 0.5506], ["C", 0.0038, 0.8356, 0.5495], ["C", 0.9963, 0.3342, 0.5494], ["Si", 0.1672, 0.6674, 0.5116], ["Si", 0.3349, 0.001, 0.5119], ["Si", 0.168, 0.1686, 0.5099], ["Si", 0.333, 0.4995, 0.5119], ["Si", 0.5002, 0.8324, 0.5115], ["Si", 0.5006, 0.3333, 0.5123], ["Si", 0.6656, 0.665, 0.5111], ["Si", 0.8318, 0.9997, 0.509], ["Si", 0.6662, 0.1672, 0.5115], ["Si", 0.8317, 0.4988, 0.5117], ["Si", 0.0009, 0.8326, 0.5101], ["Si", 0.9993, 0.3344, 0.511], ["C", 0.1667, 0.5, 0.4981], ["C", 0.3333, 0.8333, 0.4981], ["C", 0.1667, 1.0, 0.4981], ["C", 0.3333, 0.3333, 0.4981], ["C", 0.5, 0.6667, 0.4981], ["C", 0.5, 0.1667, 0.4981], ["C", 0.6667, 0.5, 0.4981], ["C", 0.8333, 0.8333, 0.4981], ["C", 0.6667, 1.0, 0.4981], ["C", 0.8333, 0.3333, 0.4981], ["C", 0.0, 0.6667, 0.4981], ["C", 0.0, 0.1667, 0.4981], ["Si", 0.1667, 0.5, 0.4592], ["Si", 0.3333, 0.8333, 0.4592], ["Si", 0.1667, 1.0, 0.4592], ["Si", 0.3333, 0.3333, 0.4592], ["Si", 0.5, 0.6667, 0.4592], ["Si", 0.5, 0.1667, 0.4592], ["Si", 0.6667, 0.5, 0.4592], ["Si", 0.8333, 0.8333, 0.4592], ["Si", 0.6667, 1.0, 0.4592], ["Si", 0.8333, 0.3333, 0.4592], ["Si", 0.0, 0.6667, 0.4592], ["Si", 0.0, 0.1667, 0.4592], ["C", 0.1667, 0.6667, 0.4463], ["C", 0.3333, 0.0, 0.4463], ["C", 0.1667, 0.1667, 0.4463], ["C", 0.3333, 0.5, 0.4463], ["C", 0.5, 0.8333, 0.4463], ["C", 0.5, 0.3333, 0.4463], ["C", 0.6667, 0.6667, 0.4463], ["C", 0.8333, 0.0, 0.4463], ["C", 0.6667, 0.1667, 0.4463], ["C", 0.8333, 0.5, 0.4463], ["C", 0.0, 0.8333, 0.4463], ["C", 0.0, 0.3333, 0.4463], ["Si", 0.1667, 0.6667, 0.4075], ["Si", 0.3333, 0.0, 0.4075], ["Si", 0.1667, 0.1667, 0.4075], ["Si", 0.3333, 0.5, 0.4075], ["Si", 0.5, 0.8333, 0.4075], ["Si", 0.5, 0.3333, 0.4075], ["Si", 0.6667, 0.6667, 0.4075], ["Si", 0.8333, 0.0, 0.4075], ["Si", 0.6667, 0.1667, 0.4075], ["Si", 0.8333, 0.5, 0.4075], ["Si", 0.0, 0.8333, 0.4075], ["Si", 0.0, 0.3333, 0.4075], ["C", 1.0, 0.5, 0.3947], ["C", 0.1667, 0.8333, 0.3947], ["C", 0.0, 0.0, 0.3947], ["C", 0.1667, 0.3333, 0.3947], ["C", 0.3333, 0.6667, 0.3947], ["C", 0.3333, 0.1667, 0.3947], ["C", 0.5, 0.5, 0.3947], ["C", 0.6667, 0.8333, 0.3947], ["C", 0.5, 1.0, 0.3947], ["C", 0.6667, 0.3333, 0.3947], ["C", 0.8333, 0.6667, 0.3947], ["C", 0.8333, 0.1667, 0.3947], ["Si", 1.0, 0.5, 0.3558], ["Si", 0.1667, 0.8333, 0.3558], ["Si", 0.0, 0.0, 0.3558], ["Si", 0.1667, 0.3333, 0.3558], ["Si", 0.3333, 0.6667, 0.3558], ["Si", 0.3333, 0.1667, 0.3558], ["Si", 0.5, 0.5, 0.3558], ["Si", 0.6667, 0.8333, 0.3558], ["Si", 0.5, 1.0, 0.3558], ["Si", 0.6667, 0.3333, 0.3558], ["Si", 0.8333, 0.6667, 0.3558], ["Si", 0.8333, 0.1667, 0.3558], ["C", 0.1667, 0.6667, 0.3429], ["C", 0.3333, 0.0, 0.3429], ["C", 0.1667, 0.1667, 0.3429], ["C", 0.3333, 0.5, 0.3429], ["C", 0.5, 0.8333, 0.3429], ["C", 0.5, 0.3333, 0.3429], ["C", 0.6667, 0.6667, 0.3429], ["C", 0.8333, 0.0, 0.3429], ["C", 0.6667, 0.1667, 0.3429], ["C", 0.8333, 0.5, 0.3429], ["C", 0.0, 0.8333, 0.3429], ["C", 0.0, 0.3333, 0.3429], ["H", 0.1667, 0.6667, 0.3209], ["H", 0.3333, 0.0, 0.3209], ["H", 0.1667, 0.1667, 0.3209], ["H", 0.3333, 0.5, 0.3209], ["H", 0.5, 0.8333, 0.3209], ["H", 0.5, 0.3333, 0.3209], ["H", 0.6667, 0.6667, 0.3209], ["H", 0.8333, 0.0, 0.3209], ["H", 0.6667, 0.1667, 0.3209], ["H", 0.8333, 0.5, 0.3209], ["H", 0.0, 0.8333, 0.3209], ["H", 0.0, 0.3333, 0.3209], ["Si", 0.9971, 0.496, 0.0096], ["Si", 0.1617, 0.831, 0.0009], ["Si", 0.0002, 0.0014, 0.9989], ["Si", 0.1687, 0.3378, 0.9993], ["Si", 0.3322, 0.6651, 0.0004], ["Si", 0.3318, 0.1666, 0.999], ["Si", 0.4991, 0.4975, 0.9982], ["Si", 0.6685, 0.8329, 0.9985], ["Si", 0.4954, 0.996, 1.0], ["Si", 0.6636, 0.327, 0.9987], ["Si", 0.8307, 0.6624, 0.9988], ["Si", 0.8327, 0.1619, 0.0004], ["C", 0.1649, 0.6651, 0.0139], ["C", 0.33, 0.9981, 0.0129], ["C", 0.1661, 0.1685, 0.0121], ["C", 0.3349, 0.5001, 0.0127], ["C", 0.5, 0.8317, 0.0125], ["C", 0.5002, 0.332, 0.0121], ["C", 0.6658, 0.6642, 0.0118], ["C", 0.8334, 0.9977, 0.013], ["C", 0.6653, 0.1635, 0.0124], ["C", 0.8292, 0.4961, 0.0128], ["C", 0.9958, 0.8314, 0.0124], ["C", 0.9988, 0.33, 0.0138], ["Si", 0.1672, 0.6672, 0.053], ["Si", 0.3327, 0.0002, 0.0514], ["Si", 0.1669, 0.1672, 0.051], ["Si", 0.3348, 0.4999, 0.0513], ["Si", 0.5008, 0.833, 0.0512], ["Si", 0.4996, 0.3328, 0.051], ["Si", 0.6666, 0.6667, 0.0508], ["Si", 0.8328, 0.9988, 0.0514], ["Si", 0.6655, 0.1654, 0.0513], ["Si", 0.8315, 0.4994, 0.0525], ["Si", 0.9985, 0.8336, 0.0513], ["Si", 0.9999, 0.3317, 0.0528], ["C", 0.1667, 0.5, 0.0645], ["C", 0.3333, 0.8333, 0.0645], ["C", 0.1667, 1.0, 0.0645], ["C", 0.3333, 0.3333, 0.0645], ["C", 0.5, 0.6667, 0.0645], ["C", 0.5, 0.1667, 0.0645], ["C", 0.6667, 0.5, 0.0645], ["C", 0.8333, 0.8333, 0.0645], ["C", 0.6667, 1.0, 0.0645], ["C", 0.8333, 0.3333, 0.0645], ["C", 0.0, 0.6667, 0.0645], ["C", 0.0, 0.1667, 0.0645], ["Si", 0.1667, 0.5, 0.1034], ["Si", 0.3333, 0.8333, 0.1034], ["Si", 0.1667, 1.0, 0.1034], ["Si", 0.3333, 0.3333, 0.1034], ["Si", 0.5, 0.6667, 0.1034], ["Si", 0.5, 0.1667, 0.1034], ["Si", 0.6667, 0.5, 0.1034], ["Si", 0.8333, 0.8333, 0.1034], ["Si", 0.6667, 1.0, 0.1034], ["Si", 0.8333, 0.3333, 0.1034], ["Si", 0.0, 0.6667, 0.1034], ["Si", 0.0, 0.1667, 0.1034], ["C", 0.1667, 0.6667, 0.1163], ["C", 0.3333, 0.0, 0.1163], ["C", 0.1667, 0.1667, 0.1163], ["C", 0.3333, 0.5, 0.1163], ["C", 0.5, 0.8333, 0.1163], ["C", 0.5, 0.3333, 0.1163], ["C", 0.6667, 0.6667, 0.1163], ["C", 0.8333, 0.0, 0.1163], ["C", 0.6667, 0.1667, 0.1163], ["C", 0.8333, 0.5, 0.1163], ["C", 0.0, 0.8333, 0.1163], ["C", 0.0, 0.3333, 0.1163], ["Si", 0.1667, 0.6667, 0.1551], ["Si", 0.3333, 0.0, 0.1551], ["Si", 0.1667, 0.1667, 0.1551], ["Si", 0.3333, 0.5, 0.1551], ["Si", 0.5, 0.8333, 0.1551], ["Si", 0.5, 0.3333, 0.1551], ["Si", 0.6667, 0.6667, 0.1551], ["Si", 0.8333, 0.0, 0.1551], ["Si", 0.6667, 0.1667, 0.1551], ["Si", 0.8333, 0.5, 0.1551], ["Si", 0.0, 0.8333, 0.1551], ["Si", 0.0, 0.3333, 0.1551], ["C", 1.0, 0.5, 0.1679], ["C", 0.1667, 0.8333, 0.1679], ["C", 0.0, 0.0, 0.1679], ["C", 0.1667, 0.3333, 0.1679], ["C", 0.3333, 0.6667, 0.1679], ["C", 0.3333, 0.1667, 0.1679], ["C", 0.5, 0.5, 0.1679], ["C", 0.6667, 0.8333, 0.1679], ["C", 0.5, 1.0, 0.1679], ["C", 0.6667, 0.3333, 0.1679], ["C", 0.8333, 0.6667, 0.1679], ["C", 0.8333, 0.1667, 0.1679], ["Si", 1.0, 0.5, 0.2068], ["Si", 0.1667, 0.8333, 0.2068], ["Si", 0.0, 0.0, 0.2068], ["Si", 0.1667, 0.3333, 0.2068], ["Si", 0.3333, 0.6667, 0.2068], ["Si", 0.3333, 0.1667, 0.2068], ["Si", 0.5, 0.5, 0.2068], ["Si", 0.6667, 0.8333, 0.2068], ["Si", 0.5, 1.0, 0.2068], ["Si", 0.6667, 0.3333, 0.2068], ["Si", 0.8333, 0.6667, 0.2068], ["Si", 0.8333, 0.1667, 0.2068], ["C", 0.1667, 0.6667, 0.2197], ["C", 0.3333, 0.0, 0.2197], ["C", 0.1667, 0.1667, 0.2197], ["C", 0.3333, 0.5, 0.2197], ["C", 0.5, 0.8333, 0.2197], ["C", 0.5, 0.3333, 0.2197], ["C", 0.6667, 0.6667, 0.2197], ["C", 0.8333, 0.0, 0.2197], ["C", 0.6667, 0.1667, 0.2197], ["C", 0.8333, 0.5, 0.2197], ["C", 0.0, 0.8333, 0.2197], ["C", 0.0, 0.3333, 0.2197], ["H", 0.1667, 0.6667, 0.2417], ["H", 0.3333, 0.0, 0.2417], ["H", 0.1667, 0.1667, 0.2417], ["H", 0.3333, 0.5, 0.2417], ["H", 0.5, 0.8333, 0.2417], ["H", 0.5, 0.3333, 0.2417], ["H", 0.6667, 0.6667, 0.2417], ["H", 0.8333, 0.0, 0.2417], ["H", 0.6667, 0.1667, 0.2417], ["H", 0.8333, 0.5, 0.2417], ["H", 0.0, 0.8333, 0.2417], ["H", 0.0, 0.3333, 0.2417], ["O", 0.7164, 0.2946, 0.6813], ["La", 0.9461, 0.5153, 0.6908], ["La", 0.2912, 0.9872, 0.9378], ["O", 0.9982, 0.2218, 0.7589], ["La", 0.166, 0.6765, 0.6279], ["La", 0.8123, 0.2856, 0.8789], ["N", 0.9741, 0.7141, 0.6643], ["La", 0.1591, 0.1775, 0.7353], ["O", 0.1493, 0.8125, 0.9678], ["O", 0.0084, 0.0657, 0.8169], ["O", 0.9992, 0.926, 0.7182], ["La", 0.5467, 0.8166, 0.6243], ["O", 0.0685, 0.7544, 0.9136], ["O", 0.4891, 0.9964, 0.9665], ["O", 0.3511, 0.3225, 0.7787], ["O", 0.8336, 0.1347, 0.5941], ["O", 0.1637, 0.934, 0.7729], ["O", 0.1186, 0.4132, 0.8052], ["O", 0.8569, 0.6928, 0.5955], ["N", 0.2963, 0.1685, 0.599], ["La", 0.4918, 0.8634, 0.821], ["O", 0.5018, 0.4976, 0.9645], ["O", 0.1743, 0.0751, 0.9069], ["La", 0.3605, 0.4859, 0.817], ["O", 0.5231, 0.9067, 0.9098], ["N", 0.6483, 0.0612, 0.8514], ["O", 0.2198, 0.4074, 0.7196], ["La", 0.4822, 0.691, 0.9345], ["O", 0.7979, 0.5849, 0.7155], ["La", 0.8893, 0.8174, 0.9321], ["O", 0.735, 0.658, 0.7794], ["O", 0.3316, 0.6655, 0.5969], ["La", 0.2464, 0.1119, 0.8064], ["N", 0.5912, 0.3269, 0.9008], ["O", 0.8269, 0.639, 0.9651], ["O", 0.997, 0.5017, 0.5968], ["O", 0.5582, 0.6265, 0.71], ["N", 0.5132, 0.5171, 0.6005], ["La", 0.1536, 0.8481, 0.8702], ["La", 0.8206, 0.827, 0.8174], ["La", 0.699, 0.5209, 0.6248], ["O", 0.1309, 0.319, 0.5964], ["N", 0.673, 0.6402, 0.9124], ["La", 0.0365, 0.9529, 0.6141], ["O", 0.4886, 0.3538, 0.655], ["O", 0.7139, 0.8454, 0.5945], ["O", 0.8476, 0.1643, 0.9673], ["O", 0.3129, 0.6649, 0.9676], ["O", 0.6746, 0.8353, 0.9651], ["O", 0.5106, 0.8806, 0.7258], ["La", 0.1442, 0.4872, 0.7585], ["O", 0.3306, 0.0718, 0.8504], ["O", 0.5063, 0.9895, 0.5974], ["La", 0.0389, 0.1988, 0.9328], ["O", 0.9303, 0.7195, 0.8471], ["Sc", 0.5529, 0.1852, 0.8364], ["La", 0.3583, 0.6391, 0.6962], ["N", 0.169, 0.8541, 0.5998], ["La", 0.3585, 0.2607, 0.8806], ["La", 0.3115, 0.3909, 0.6276], ["O", 0.7657, 0.3676, 0.8335], ["La", 0.0068, 0.5536, 0.8231], ["La", 0.0803, 0.574, 0.942], ["La", 0.1973, 0.9321, 0.6857], ["La", 0.8246, 0.7942, 0.6862], ["O", 0.1419, 0.681, 0.7243], ["La", 0.3876, 0.9794, 0.7532], ["O", 0.3933, 0.9184, 0.6626], ["N", 0.2494, 0.7203, 0.8459], ["La", 0.6754, 0.1284, 0.9364], ["O", 0.3139, 0.4392, 0.8644], ["O", 0.0242, 0.4341, 0.8618], ["O", 0.1289, 0.0444, 0.6563], ["O", 0.7022, 0.9216, 0.666], ["O", 0.706, 0.9298, 0.7902], ["N", 0.382, 0.1281, 0.7186], ["O", 0.3298, 0.1642, 0.9658], ["La", 0.9627, 0.7173, 0.7511], ["O", 0.8268, 0.0563, 0.9041], ["La", 0.679, 0.562, 0.8676], ["La", 0.8898, 0.179, 0.8007], ["Sc", 0.6579, 0.9205, 0.8793], ["La", 0.8775, 0.2978, 0.6241], ["La", 0.5514, 0.3772, 0.6995], ["O", 0.9269, 0.3478, 0.9222], ["La", 0.6067, 0.0417, 0.6886], ["O", 0.6724, 0.3295, 0.9652], ["O", 0.1582, 0.3557, 0.9665], ["O", 0.004, 0.0042, 0.9653], ["Sc", 0.6302, 0.4584, 0.938], ["O", 0.3796, 0.6186, 0.6523], ["O", 0.3954, 0.6643, 0.7802], ["La", 0.6068, 0.3889, 0.7881], ["O", 0.2479, 0.5877, 0.9131], ["N", 0.6702, 0.3208, 0.6017], ["N", 0.5013, 0.3705, 0.8309], ["N", 0.6208, 0.7555, 0.8474], ["La", 0.4362, 0.1241, 0.6251], ["O", 0.9478, 0.5176, 0.7751], ["La", 0.6006, 0.7519, 0.7535], ["N", 0.4998, 0.1217, 0.7959], ["O", 0.0502, 0.4585, 0.655], ["Sc", 0.2247, 0.5584, 0.8734]]}, "definitions": "The barrier for holes is the channel's valence edge less the insulator's, and that for electrons is the insulator's conduction edge less the channel's. By our own rule, the glass's valence edge passes over one filled level for every 20 anions, which in oxides usually puts it 0.2 to 0.7 eV under the highest, and with nitrogen can put it further. Its conduction edge passes over up to as many empty levels that are spread over fewer than ten atoms.", "run_times": ["r²SCAN and HSE06 on the channel's crystal (8 atoms): 8 s on 16 vCPUs (Intel Xeon).", "melt, quench and vibrations of the glass with PET-MAD, 6 runs (92 atoms): 1,493 to 1,580 s each on 4 vCPUs (AMD EPYC).", "r²SCAN relaxation of the glass in the DFT code, 6 runs (92 atoms): 249 to 747 s each on 16 vCPUs (AMD EPYC, Intel Xeon).", "levels of the glass in the DFT code, once with HSE06 and twice with dielectric-dependent PBE0, 6 runs (92 atoms): 270 to 1,005 s each on 16 vCPUs (AMD EPYC, Intel Xeon).", "melt and quench of the insulator on the channel with PET-MAD, 10 runs (271 atoms): 1,049 to 1,823 s each on 16 vCPUs (AMD EPYC).", "r²SCAN relaxation of the stack in the DFT code, 10 runs (367 atoms): 243 to 1,131 s each on 16 vCPUs (AMD EPYC, Intel Xeon)."]}